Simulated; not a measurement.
{"formula": "TiPSe", "space_group": "Immm", "property": "band gap", "method": {"name": "HSE06, without phonons or spin–orbit coupling", "program": "dft", "known_error": "In our tests HSE06 closed several narrow gaps, of up to 0.3 eV, and an optical one of 0.75 eV. A zero can also be false where the real crystal has a lower symmetry."}, "notes": ["The calculation keeps the crystal's symmetry, so it could miss a gap that needs orbitals or charges to order, or atoms to pair."], "structure": {"cell": {"a": 3.402, "b": 4.852, "c": 12.105}, "sites": [["Ti", "4i", 0, 0, 0.3766], ["P", "4g", 0, 0.2365, 0], ["Se", "4j", 0.5, 0, 0.2118]], "relaxed_in": "r²SCAN", "starting_structure": "a calculated one from the Alexandria database"}, "values": {"band_gap_eV": 0.0}, "ground_state": {"method": "r²SCAN", "program": "dft", "energy_above_hull_meV_per_atom": 41, "band_gap_eV": 0.0, "magnetic_order": "none"}, "notes_on_the_results": {"notes": ["The valence and conduction bands overlap, by at least 0.39 eV."]}, "run_times": {"this_property": ["HSE06 single point with band energies (6 atoms, 243 k-points, bands at 10 k-points): 28 s on 16 vCPUs (Intel Xeon).", "HSE06 single point (6 atoms, 243 k-points): 22 s on 16 vCPUs (Intel Xeon).", "Together these used 13 vCPU-minutes."]}}